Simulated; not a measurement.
{"formula": "CaMnP2O7", "space_group": "P-1", "property": "surface energy and band edges", "of": {"face": "(0 1 0)", "termination": "3 O, with Ca at 0.26 Å beneath it as cut"}, "method": {"name": "r²SCAN+U (U = 1.7 eV on Mn) on a slab, with HSE06 for the band edges that are marked so", "program": "dft", "known_error": "Magnets with a gap are untested, and on ten faces of other crystals ionisation energies were on average 0.8 eV too low in r²SCAN and 0.4 eV off in HSE06, and up to 1.7 and 1.1 too low. No slab in those tests had a U."}, "notes": ["The slab was started in the crystal's magnetic order, and no other was tried at the face.", "The band edges are the crystal's own, and leave out the face's states in the gap.", "The moments are sizes, for each element's outermost atoms, however deep those lie. Each is within a sphere whose radius is about 0.4 of its atom's shortest bond, so a change in that bond at the face changes the value by that alone.", "The cut breaks 9.3 Ca–O (2.37 to 2.53 Å) and 4.7 Mn–O (2.26 Å) bonds per nm², for the two new faces together.", "With a U, the d or f electrons at a face may have several states, and no other was sought.", "The slab is bare and stoichiometric. A learned potential (PET-OMat) chose its cut and starting positions, from which r²SCAN+U relaxed it, with its middle held. A reconstruction may have been missed.", "The remaining notes are on the crystal's structure and ground state.", "In our tests on oxides of divalent Mn or Ni, the gap in r²SCAN with a U was mostly too narrow, by up to 1.8 eV.", "r²SCAN+U can choose the wrong magnetic order, or give one to a crystal that really has none."], "structure": {"cell": {"a": 6.548, "b": 6.644, "c": 6.606, "alpha": 65.94, "beta": 83.15, "gamma": 87.22}, "sites": [["Ca", "2i", 0.1298, 0.3147, 0.2358], ["Mn", "2i", 0.3497, 0.7332, 0.3951], ["P", "2i", 0.1459, 0.2405, 0.7357], ["P", "2i", 0.3675, 0.8183, 0.864], ["O", "2i", 0.0199, 0.8087, 0.3822], ["O", "2i", 0.0672, 0.3573, 0.8821], ["O", "2i", 0.2366, 0.0162, 0.9017], ["O", "2i", 0.2537, 0.7588, 0.7098], ["O", "2i", 0.322, 0.3612, 0.5554], ["O", "2i", 0.3673, 0.6439, 0.1006], ["O", "2i", 0.4192, 0.0862, 0.2425]], "relaxed_in": "r²SCAN+U (U = 1.7 eV on Mn)", "starting_structure": "a measured one from the Crystallography Open Database", "slab": {"atoms": 132, "thickness_A": 18.2, "surface_cell": {"a": 8.73, "b": 9.84, "gamma": 89.5}}}, "values": {"surface_energy_J_per_m2": 0.46, "ionisation_energy_eV": 6.77, "electron_affinity_eV": 2.01, "ionisation_energy_hse06_eV": 7.49, "electron_affinity_hse06_eV": 1.68, "gap_at_face_eV": 4.31, "filled_surface_states_above_valence_top_eV": 0.46, "tensile_surface_stress_averaged_over_directions_N_per_m": 1.5, "outer_atoms_move_out_from_slab_middle_A": {"O": {"least": -0.15, "greatest": 0.08}}, "moment_within_spheres_of_topmost_atoms_μB": {"Mn": 4.23}, "their_moment_within_spheres_in_the_crystal_μB": {"Mn": 4.3}}, "ground_state": {"method": "r²SCAN+U", "program": "dft", "energy_above_hull_meV_per_atom": 0, "magnetic_order": "antiferromagnetic"}, "run_times": {"this_property": ["The learned potential PET-OMat, first guess at the structure, which DFT may not use (44 atoms): 12 s on 4 vCPUs (Intel Xeon).", "The learned potential PET-OMat, screening and relaxations of candidate slabs, 4 runs: from 2.9 min (at most 96 atoms, 1 face) to 25 min (at most 200 atoms, 10 faces) on 16 vCPUs, summing to 39 min.", "r²SCAN+U relaxation in a fixed cell, 5 runs (spin-polarised, cell with vacuum): from 2.1 min (88 atoms, 4 k-points, 9 steps) to 9.8 min (220 atoms, 4 k-points, 7 steps) on 16 vCPUs (AMD EPYC), summing to 21 min.", "r²SCAN+U relaxation in a fixed cell (88 atoms, 6 k-points, spin-polarised, cell with vacuum, 8 steps): 7 s on one H100 GPU.", "r²SCAN+U single point, 8 runs (spin-polarised, cell with vacuum): from 33 s (88 atoms, 2 k-points) to 5.3 min (220 atoms, 4 k-points) on 16 vCPUs, summing to 16 min.", "r²SCAN+U single point, 3 runs (44 atoms, spin-polarised): from 49 s (32 k-points) to 2.2 min (36 k-points) on 4 vCPUs, summing to 4.2 min.", "r²SCAN+U single point (88 atoms, 8 k-points, spin-polarised, cell with vacuum): 5 s on one H100 GPU.", "r²SCAN+U single point with band energies, 5 runs (spin-polarised): from 10 s (44 atoms, 18 k-points, bands at 1 k-point) to 16 min (220 atoms, 4 k-points, bands at 14 k-points, cell with vacuum) on 16 vCPUs (AMD EPYC), summing to 27 min.", "HSE06 single point with band energies (44 atoms, 12 k-points, bands at 1 k-point, spin-polarised): 78 s on 16 vCPUs (AMD EPYC).", "HSE06 single point, 3 runs (spin-polarised, cell with vacuum): from 19 min (88 atoms, 2 k-points) to 2.9 h (132 atoms, 2 k-points) on 32 vCPUs, summing to 4.2 h.", "Together these used 163 vCPU-hours and 12 s of an H100.", "These runs were for 3 cuts of its faces together."]}}